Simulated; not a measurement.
{"formula": "GdCd4O(BO3)3", "space_group": "Cm", "property": "the f ion's valence, multiplet and levels, and the gap that they leave", "method": {"name": "the Hubbard-I limit, starting from the crystal as relaxed in r²SCAN", "program": "Elk 10.2.4; Quantum ESPRESSO 7.5 for the free ion's tabulated level and orbital", "run_in": "PBEsol", "as_run": ["Hubbard-I limit, from all-electron PBEsol without spin in Elk, with Gd's 4f electrons held in its core. The model omits their mixing with the bands, and their crystal field. The count is changed on every Gd at once, so a dilute one's levels may differ."], "by_quantity": ["effective moment of the f ion: the free ion's multiplets, at 300 K", "position of the lowest empty 4f level, valence of the f ion: Hubbard-I limit"], "in_general": "All-electron PBEsol holds the f electrons in the core. Half an electron more or fewer gives the energy to gain or lose one. The free ion's multiplets are added, scaled to the lanthanides' measured spectra and ionisation energies (NIST). Mixing, crystal field and relaxation are left out. The loss energy is within 0.4 eV of EuO's and Ce₂O₃'s measured gaps, the gain energy 1 eV under Eu₂O₃'s (arXiv:1203.6771, cond-mat/0503667). Elk gives the crystal's levels, Quantum ESPRESSO the free ion's level and orbital, and TRIQS its multiplets. Our own scripts integrate the orbital's repulsion, add these up and choose the valence.", "caveats": ["PBEsol puts the filled bands too high.", "The f level, and any gap that it sets, moves by about 0.3 eV with the size of the sphere in which the f electrons are held."]}, "notes": ["Hubbard-I limit, from all-electron PBEsol without spin in Elk, with Gd's 4f electrons held in its core. The model omits their mixing with the bands, and their crystal field. The count is changed on every Gd at once, so a dilute one's levels may differ.", "The free ion's ground multiplet is ⁸S7/2, with g = 1.99 and a saturated moment of 7.0 μB, and the next lies 3.7 eV higher. Its effective moment at 300 K is 7.9 μB."], "structure": {"cell": {"a": 7.934, "b": 15.711, "c": 3.528, "beta": 100.12}, "sites": [["Gd", "2a", 0.0018, 0, -0.0058], ["Cd", "4b", 0.1435, 0.3874, 0.336], ["Cd", "4b", 0.2677, 0.1842, 0.6394], ["B", "2a", 0.3752, 0, 0.7082], ["B", "4b", 0.4579, 0.3036, 0.091], ["O", "2a", 0.2011, 0, 0.5849], ["O", "2a", 0.8224, 0, 0.4209], ["O", "4b", 0.0968, 0.1435, 0.0736], ["O", "4b", 0.298, 0.3255, 0.8963], ["O", "4b", 0.4614, 0.0764, 0.7691], ["O", "4b", 0.4797, 0.232, 0.3158]], "relaxed_in": "r²SCAN", "starting_structure": "a measured one from the Crystallography Open Database"}, "values": {"f_ion's_valence_in_the_Hubbard-I_limit": 3, "energy_to_lift_an_f_electron_into_the_empty_bands_in_the_Hubbard-I_limit_in_eV": 9.6, "energy_to_bring_an_electron_from_the_filled_bands_into_the_f_shell_in_the_Hubbard-I_limit_in_eV": 7.8, "gap_in_the_Hubbard-I_limit_where_it_is_zero_or_a_4f_level_sets_it_in_eV": null, "PBEsol_gap_of_the_bands_other_than_f_at_the_valence_in_the_Hubbard-I_limit_in_eV": 2.0, "free_f_ion's_effective_moment_at_300_K_in_μB": 7.9}, "notes_on_the_results": {"notes": ["Gd is trivalent here, with seven 4f electrons. For each Gd, it would cost 9.6 eV to lift one into the empty bands and 7.8 eV to bring one in from the filled bands.", "With trivalent Gd, the other bands have a gap of 2.0 eV, which PBEsol usually makes 1 to 2 eV too small. PBEsol puts the filled bands too high. With Eu³⁺ filling the cells of 15 hosts, the cost of gaining an electron came out 0.2 to 2 eV under the peak of its charge-transfer absorption in them (Dorenbos, J. Mater. Chem. C 11, 8129, 2023), and least so beside Ti, V or S. The 4f levels lie outside that gap, though they may lie just inside the true one.", "Before rounding, the two costs add up to 17.4 eV. Of that, 2.0 eV is the bands' gap, and +5.1 eV comes from Hund's rules and spin–orbit coupling. The other 10.3 eV is mostly the screened repulsion U between evenly spread 4f electrons, and partly the Fermi level's shift as the other bands fill or empty.", "Leaving the ion in an excited multiplet gives further strong peaks, which cost up to 0.6 eV more in photoemission (for the strongest peak)."]}, "run_times": {"this_calculation": ["Elk, PBEsol all-electron ground state with f electrons in the core, 3 runs (18 atoms): 32 to 36 min each on 16 vCPUs, summing to 1.7 h."]}}